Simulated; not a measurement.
{"formula": "La5Ru2Pt2", "space_group": "Cmce", "property": "relaxed structure and formation energy", "method": {"name": "r²SCAN", "program": "our DFT code", "known_error": "On alloys and other crystals with few anions or none in our tests, it missed measured formation enthalpies by 0.05 eV per atom and volumes by 1.5% on average. Its competing phases and elements may have used any of our builds. Put on one zero, their energies agreed within 0.13 meV per atom in nine of ten, but about one magnetic run in fifty ended in another state."}, "notes": ["The values with spin–orbit coupling rest on a further run, with no atom moved. All the others leave it out. In our tests on six compounds, our DFT code and VASP differed by 0.01 eV per atom on average in the coupling's effect on the formation energy.", "The hull is built from a list of measured and predicted phases of these elements, in the same method. Most of those were relaxed by a learned potential and then loosely by DFT, which in a few left the potential's cell as it was.", "In our tests the cohesive energies of 22 transition metals missed by 0.4 eV per atom on average, and a compound carries its elements' errors in proportion.", "The states at the Fermi level are averaged over about 0.1 eV.", "A label such as La1 counts that element's sites, in the structure's order.", "The formation energy is relative to double hcp La, hcp Ru and fcc Pt.", "Our list of phases has no other structure of this formula, so none was compared."], "values": {"formation_energy_eV_per_atom": -0.661, "energy_above_hull_meV_per_atom": 66, "cohesive_energy_eV_per_atom": 5.51, "band_gap_eV": 0.0, "states_at_fermi_level_per_eV_per_atom": 0.68, "unenhanced_sommerfeld_coefficient_mJ_per_K2_per_mol_of_atoms": 1.61, "density_g_per_cm3": 9.32, "volume_Å3_per_atom": 25.47, "magnetic_order": "none", "formation_energy_with_spin_orbit_eV_per_atom": -0.638, "band_gap_with_spin_orbit_eV": 0.0, "states_at_fermi_level_with_spin_orbit_per_eV_per_atom": 0.68, "dimensions_of_bonding": 3, "is_polar": false, "nearest_neighbours_Å": {"La–Ru": 2.93, "La–Pt": 3.05}, "neighbours": {"La1": "4 Ru at 3.03 Å, 2 Pt at 3.11 Å and 8 La (4 at 3.50 and 4 at 3.54 Å)", "La2": "3 Ru (1 at 2.93, 1 at 3.09 and 1 at 3.15 Å), 3 Pt (1 at 3.05, 1 at 3.09 and 1 at 3.13 Å) and 4 La at 3.50 to 3.77 Å", "Ru": "8 La at 2.93 to 3.15 Å and 1 Ru at 3.01 Å", "Pt": "7 La at 3.05 to 3.13 Å"}, "lowest_mixture_of_other_formulas": [{"formula": "LaPt", "space_group": "Cmcm", "share_of_atoms": 0.444, "formation_energy_eV_per_atom": -1.273, "structure_is_from": "the Materials Project"}, {"formula": "La2Ru", "space_group": "Pnma", "share_of_atoms": 0.333, "formation_energy_eV_per_atom": -0.319, "structure_is_from": "OQMD"}, {"formula": "LaRu", "space_group": "P6_3/mmc", "share_of_atoms": 0.222, "formation_energy_eV_per_atom": -0.244, "structure_is_from": "OQMD"}], "energy_above_that_mixture_meV_per_atom": 66}, "structure": {"cell": {"a": 15.045, "b": 7.834, "c": 7.78}, "sites": [["La", "4a", 0, 0, 0], ["La", "16g", 0.1325, 0.1719, 0.3335], ["Ru", "8f", 0, 0.1375, 0.6354], ["Pt", "8d", 0.2069, 0, 0]], "relaxed_in": "r²SCAN", "before_relaxation": {"source": "a calculated one from the Alexandria database", "space_group": "Cmce", "cell": {"a": 15.11, "b": 7.849, "c": 7.798}, "sites": [["La", "4a", 0, 0, 0], ["La", "16g", 0.1329, 0.172, 0.3335], ["Ru", "8f", 0, 0.1353, 0.6331], ["Pt", "8d", 0.2063, 0, 0]]}}, "notes_on_the_results": {"notes": ["DFT reaches this structure both by itself and after a learned potential has taken the relaxation's first steps. No distortion of lower symmetry was looked for, except any that an order of spins or orbitals brings, so the crystal may be unstable against one.", "No lower state came from starting with parallel spins."]}, "run_times": {"relaxation_and_ground_state": ["The learned potential PET-MAD, first guess at the structure, which DFT may not use (18 atoms): 12 s on 4 vCPUs (Intel Xeon).", "Our DFT code, r²SCAN single point, 3 runs (18 atoms): from 29 s (90 k-points, light settings) to 71 s (3×3×3 k-mesh, spin-polarised) on 4 vCPUs (Intel Xeon), summing to 2.2 min.", "Our DFT code, r²SCAN single point, 3 runs (18 atoms): from 9 s to 27 s (both of those: 90 k-points, spin-polarised, light settings) on 16 vCPUs, summing to 63 s.", "Our DFT code, r²SCAN relaxation, 2 runs (18 atoms): 39 s (36 k-points, 3 steps) and 67 s (90 k-points, 10 steps) on 16 vCPUs (Intel Xeon).", "Our DFT code, r²SCAN single point with band energies (18 atoms, 96 k-points, bands at 95 k-points): 21 s on 16 vCPUs (AMD EPYC).", "Our DFT code, r²SCAN single point with density of states (18 atoms, 48 k-points, 384-point k-mesh for the density of states): 16 s on 16 vCPUs (AMD EPYC).", "Our DFT code, r²SCAN+SOC single point with density of states (18 atoms, 48 k-points, 384-point k-mesh for the density of states): 93 s on 16 vCPUs (Intel Xeon).", "Together these used 89 vCPU-minutes."]}}